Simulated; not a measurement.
{"formula": "NbAu4Zn3", "space_group": "P4/mmm", "property": "optical response and colour of a metal", "method": {"name": "r²SCAN", "program": "dft", "known_error": "In our tests on 21 metals, its reflectance near 633 nm missed the measured one by 4 percentage points in the median, but by 19 to 28 in copper, TiN and AuAl₂, and in an earlier test by 38 in VN."}, "notes": ["The spectrum is that of independent particles, without local fields or spin–orbit coupling. The free electrons' damping isn't calculated, but taken as 0.1 eV. The transitions between bands are smeared by 0.1 eV, and their lifetimes, which would smooth peaks and dips, are left out.", "A reflectance is a flat surface's at normal incidence, and the colour is that of its mirror reflection in daylight. They and ε are means over polarisations. The film is free-standing and has that mean ε, and the sunlight is AM1.5G. The sphere is far smaller than the wavelength, and a value for a range is a mean over photon energy. The dip is the lowest clear local minimum from 390 to 750 nm, and its place is only rough.", "r²SCAN puts the filled d bands of Au too high, so any transitions from them begin too low, in a true metal by some tenths of an eV.", "The lowest plasmon is taken as the first energy at which ε₁ rises through zero with an ε₂ under 2, or under 5 if that zero is sharp. The strongest peak of energy loss can lie far higher. Over 8 eV ε₁ often grazes zero, so the plasmon can be many eV wide, and another zero could have counted. Its energy hasn't been tested against measurement."], "values": {"unscreened_plasma_energy_of_free_electrons_eV": 6.96, "least_unscreened_plasma_energy_over_polarisations_eV": 5.33, "polarisation_of_plasmon_and_onset": "across c", "lowest_plasmon_eV": 11.46, "interband_onset_eV": null, "reflectance_percent": {"450 nm": 59, "550 nm": 56, "633 nm": 58, "650 nm": 61}, "permittivity_at_633_nm": {"ε1": -6.1, "ε2": 14}, "dip_in_reflectance": {"wavelength_nm": 580, "reflectance_percent": 55}, "interband_ε2": {"0.5 eV": 102, "0.75 eV": 57, "1 eV": 39, "1.25 eV": 20, "1.5 eV": 13, "2 eV": 13, "3 eV": 13, "5 eV": 5.2}, "plasmonic_quality_−ε1/ε2_at_633_nm": 0.45, "colour_CIELAB": {"L*": 80, "a*": 0, "b*": -2, "C*": 2}, "sunlight_absorbed_by_an_opaque_piece_percent": 28, "daylight_through_a_10_nm_film_percent": 26, "width_of_hyperbolic_range_eV": 0.0, "absorption_of_a_small_sphere_in_water_um2_per_um3": {"400 to 700 nm": 17, "700 to 1350 nm": 3.1}, "mean_interband_ε2_from_800_to_2500_nm": 41}, "structure": {"cell": {"a": 2.99, "c": 14.398}, "sites": [["Nb", "1a", 0, 0, 0], ["Au", "2h", 0.5, 0.5, 0.1373], ["Au", "2h", 0.5, 0.5, 0.3789], ["Zn", "1b", 0, 0, 0.5], ["Zn", "2g", 0, 0, 0.2573]], "relaxed_in": "r²SCAN", "starting_structure": "a calculated one from the Alexandria database"}, "ground_state": {"method": "r²SCAN", "program": "dft", "energy_above_hull_meV_per_atom": 11, "magnetic_order": "none"}, "notes_on_the_results": {"notes": ["The free electrons' plasma energy is 6.96 eV (7.7 across c and 5.3 along c). The plasmon is given for light polarised across c, where the crystal conducts best. With the transitions between bands, the lowest plasmon lies at 11.46 eV, where that polarisation's ε₁ rises through zero and ε₂, with the free electrons' part, is 2.0.", "Up to 8 eV, the mean ε₂ of the transitions between bands has a local peak of 18 at 2.4 eV. For light polarised across c, the ε₂ of the transitions between bands is already over 1 at 0.3 eV, the lowest energy that is looked at, so no onset is given. A clear window, in which it stays under 1 just above the plasmon, is looked for only where the plasmon lies under 5 eV.", "At 633 nm, depending on the polarisation, it reflects 56% across c and 61% along c, a contrast of 5 points.", "The absorption of a small sphere of it in water has no strong, clear peak between 0.5 and 5 eV, but rises to 87 μm² per μm³ by 5 eV. The sphere's plasmon needs ε₁ near −3.5 and a small ε₂.", "From 5.78 eV to 6.02 eV, ε₁ is negative for one polarisation and positive for another. But to count as hyperbolic it has to be larger in size than ε₂ in both, and no such range is 0.05 eV wide. Within that stretch it comes nearest at 5.84 eV, where ε is −1.0 + 5.5i across c and 0.12 + 5.1i along c."]}, "run_times": {"this_property": ["r²SCAN single point with independent-particle optics (8 atoms, 484 k-points, 242-point k-mesh for the optics, 110 bands, k·p interpolation between the k-points): 88 s on 4 vCPUs (AMD EPYC)."]}}